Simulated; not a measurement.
{"formula": "Eu2(CN2)Br2", "space_group": "C2/m", "property": "electric field gradients and quadrupole couplings", "method": {"name": "r²SCAN", "program": "dft", "known_error": "In our tests on 74 crystals, none a known magnet or with a U, 83 quadrupole couplings lay typically 10% from the measured ones, but small ones can be far off, and in four salts with nearly degenerate d orbitals Fe's Mössbauer splittings were mostly 1.6 to 3 times too large."}, "notes": ["The gradients are for atoms at rest. Vzz is the tensor's principal value of largest size. A coupling is the size of eQVzz/h, for the isotope's tabulated quadrupole moment Q (Stone, IAEA, INDC(NDS)-0833, 2021).", "Spin–orbit coupling is left out, which can move the gradients at and beside Eu. In our tests it moved some heavy elements' by next to nothing, and Bi's in Bi₂Se₃ by over half.", "We haven't compared a gradient at Eu with measurement, so the known error doesn't cover it.", "The gradients are those of the magnetic state, whose order, uneven filling of the orbitals or slight distortion can give a site a gradient or an asymmetry that the structure's symmetry forbids. Where it makes a site's atoms differ, the largest is given. An NQR line leaves out the hyperfine field of that order, which would split it.", "The remaining notes are on the crystal's structure and ground state.", "r²SCAN can make the volume of a compound of divalent Eu 5% too small.", "r²SCAN puts europium's filled 4f states too high, so the real gap may be much wider than r²SCAN's.", "r²SCAN can choose the wrong magnetic order, or give one to a crystal that really has none."], "structure": {"cell": {"a": 9.911, "b": 4.274, "c": 7.445, "beta": 97.5}, "sites": [["Eu", "4i", 0.319, 0, 0.215], ["C", "2a", 0, 0, 0], ["N", "4i", 0.1146, 0, 0.9528], ["Br", "4i", 0.3718, 0, 0.6508]], "relaxed_in": "r²SCAN", "starting_structure": "a calculated one, made by putting other elements into a structure from the Materials Project or the Crystallography Open Database and relaxing it with the learned potential PET-OMat"}, "values": {"sites": {"Eu": {"Vzz_1e21_V_per_m2": 5.28, "asymmetry": 0.72, "isotope": "151Eu", "quadrupole_coupling_size_MHz": 115, "highest_NQR_line_MHz": 31.9}, "C": {"Vzz_1e21_V_per_m2": -4.11, "asymmetry": 0.05}, "N": {"Vzz_1e21_V_per_m2": 1.4, "asymmetry": 0.19, "isotope": "14N", "quadrupole_coupling_size_MHz": 0.691, "highest_NQR_line_MHz": 0.551}, "Br": {"Vzz_1e21_V_per_m2": 2.06, "asymmetry": 0.7, "Vzz_axis": "at 25° to its shortest bond (to Eu)", "isotope": "79Br", "quadrupole_coupling_size_MHz": 15.4, "highest_NQR_line_MHz": 8.31}}}, "ground_state": {"method": "r²SCAN", "program": "dft", "energy_above_hull_meV_per_atom": 0, "magnetic_order": "ferromagnetic"}, "notes_on_the_results": {"notes": ["By Löwdin's projections, Br's p orbital along the axis of Vzz holds 1.78 electrons, and the two across it 1.81 each on average. These counts move charge from anions to cations, so they compare only between sites with like neighbours, and to about 0.03 electron. In our tests an imbalance of under 0.2 electron followed the gradient poorly."]}, "run_times": {"this_property": ["r²SCAN single point with electric field gradients (7 atoms, 240 k-points, spin-polarised): 66 s on 4 vCPUs (Intel Xeon).", "r²SCAN single point (7 atoms, 240 k-points, spin-polarised): 68 s on 4 vCPUs (Intel Xeon).", "Together these used 8.9 vCPU-minutes."]}}